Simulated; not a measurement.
{"formula": "C8H6ClNO4", "space_group": "P-1", "property": "effective masses", "method": {"name": "r²SCAN+rVV10 without spin–orbit coupling or phonons, as the bare bands' conductivity masses, averaged over each edge's carriers at 300 K", "program": "The DFT code and BoltzTraP2 26.3.1"}, "notes": ["A carrier's mass is the harmonic mean over directions.", "The distance to the next band is the least at one k-point, among the states within 0.1 eV of the edge.", "Values are capped at 50 mₑ. A heavier mass is only rough, and the interpolation's noise can make it far too light.", "Coordinates of k are in the reciprocal axes of the conventional cell.", "The remaining notes are on the crystal's structure and ground state.", "In a crystal of molecules, the gap in r²SCAN+rVV10 was typically 35 to 45% narrower than by G₀W₀ in our tests."], "structure": {"cell": {"a": 7.151, "b": 7.137, "c": 9.527, "alpha": 96.97, "beta": 95.94, "gamma": 119.22}, "sites": [["C", "2i", 0.0614, 0.3081, 0.1984], ["C", "2i", 0.1131, 0.7228, 0.9167], ["C", "2i", 0.1158, 0.8033, 0.0576], ["C", "2i", 0.2056, 0.4143, 0.4461], ["C", "2i", 0.2756, 0.6774, 0.8867], ["C", "2i", 0.2832, 0.844, 0.1663], ["C", "2i", 0.4391, 0.713, 0.9962], ["C", "2i", 0.4462, 0.7986, 0.1371], ["H", "2i", -0.008, 0.8403, 0.0832], ["H", "2i", 0.1669, 0.4784, 0.5409], ["H", "2i", 0.1885, 0.2553, 0.4518], ["H", "2i", 0.2759, 0.616, 0.7773], ["H", "2i", 0.3693, 0.529, 0.4316], ["H", "2i", 0.4337, 0.3195, 0.028], ["O", "2i", 0.0474, 0.39, 0.3273], ["O", "2i", 0.1126, 0.8777, 0.3513], ["O", "2i", 0.2008, 0.2626, 0.1777], ["O", "2i", 0.4617, 0.0978, 0.3775], ["N", "2i", 0.287, 0.9465, 0.3101], ["Cl", "2i", 0.3479, 0.1638, 0.7319]], "relaxed_in": "r²SCAN+rVV10", "starting_structure": "a measured one from the Crystallography Open Database"}, "values": {"electron_mass_mₑ": 5.5, "electron_masses_by_direction_mₑ": {"at 17° from [111]": 3.0, "at 23° from a": 5.5, "at 19° from the normal to the ac plane": 28}, "electron_density_of_states_mass_mₑ": 6.1, "effective_density_of_conduction_states_at_300_K_per_cm3": 3.8e+20, "conduction_bottom_at": "zone-boundary point k = (0.5, −0.5, 0.5)", "distance_to_the_next_conduction_band_eV": 0.07, "hole_mass_mₑ": 9.5, "hole_masses_by_direction_mₑ": {"at 10° from [110]": 4.6, "at 16° from [1−11]": 12, "at 6° from [1−1−1]": "over 50"}, "hole_density_of_states_mass_mₑ": 9.5, "effective_density_of_valence_states_at_300_K_per_cm3": 7.3e+20, "valence_top_at": "zone-boundary point k = (0, 0.5, 0)", "distance_to_the_next_valence_band_eV": 0.01}, "ground_state": {"method": "r²SCAN+rVV10", "program": "dft", "energy_above_hull_meV_per_atom": 428, "magnetic_order": "none"}, "notes_on_the_results": {"notes": ["Holes, whose edge lies at the zone-boundary point k = (0, 0.5, 0): 4.58 mₑ at 10° from [110], 11.7 at 16° from [1−11] and 79 at 6° from [1−1−1], with a harmonic mean of 9.49. Their density-of-states mass, with all bands and valleys, is 9.49 mₑ. At the edge's own wavevector, the next band lies 0.15 eV lower. Among the states within 0.1 eV of the edge, that vertical distance falls to about 0.01 eV.", "The remaining notes are on the crystal's structure and ground state.", "Its volume ends 9% smaller than in the measured structure from which it began. The calculation leaves out thermal and zero-point expansion."], "on_the_method": {"known_error": "We have no test on crystals of molecules or on bands as narrow as its electrons' and holes', whose masses depend strongly on the functional, and whose real carriers often hop as small polarons."}}, "run_times": {"this_property": ["r²SCAN+rVV10 single point with band energies, 5 runs (40 atoms, 32 k-points): from 15 s (bands at 74 k-points) to 30 s (bands at 320 k-points) on 16 vCPUs (AMD EPYC), summing to 1.9 min.", "BoltzTraP2, band interpolation and Boltzmann transport (40 atoms, 8 bands, 496 irreducible k-points): 6 s on 4 vCPUs (Intel Xeon).", "Together these used 31 vCPU-minutes."]}}